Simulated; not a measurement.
{"step": "Ir(Me-amd)(CO)2* → Ir(CH3NC(CH3)NCH2)(CO)2* + H*", "covered_by": "B*, 38 in the cell, or 23.6 a nm²", "abbreviations": {"Me-amd": "N,N'-dimethylacetamidinate, C4H9N2"}, "face": "Ir(111)", "about": "Part of a network of reactions for the thermal atomic layer deposition of Ir on itself. The slab was cut from the crystal at rev-vdW-DF2's lattice (a = 3.859 Å), and is 11.1 Å thick, with its lowest 67% of atoms held. In rev-vdW-DF2's tests of this slab with Cl, CO and an adatom, a finer k-mesh than the energies' moved an energy of adsorption by up to 0.02 eV (1.0%), a wider cell (where the site was the same) by 0.05 eV (2.3%), and more held layers by 0.06 eV (2.9%), where the percentages are of those energies' mean size.", "method": "Plane-wave PAW DFT in our DFT code. rev-vdW-DF2 made the structures and vibrations, from starts that learned potentials proposed, and r²SCAN+rVV10, optB88-vdW and RPBE are single points on those structures. optB88-vdW is close kin to rev-vdW-DF2, so their agreement shows little. RPBE has no dispersion, so it binds large fragments too weakly, to the slab and to each other. A star marks what is adsorbed. Energies are electronic, with no zero-point energy unless they say so. PET-MAD ran with D3 dispersion. The slab is Ir150, with its lowest 100 atoms held, in a cell of 1.61 nm² by 32.5 Å, with a dipole correction. Its k-mesh is 2×2 shifted for structures and 3×3 shifted for energies, which are extrapolated from a Gaussian smearing of 0.2 eV. Each energy had a search for lower electronic states. rev-vdW-DF2's also tested for a magnet, and the other methods have spin only where it found one. In a bond or a structure the slab's atoms are marked (s) and the layer's (l), and z is from the slab's highest atom under the layer alone. Atoms count as bonded within 1.22 times the sum of their covalent radii plus 0.1 Å, and hollows of different stacking aren't told apart. Wavenumbers are with the slab held still, so by the reduced mass the stretch of a bond to one of its atoms is too low, by up to about half where that atom is much the lighter. The layer is held still too, so the stretch of a heavy atom's bond to one of its light atoms can be several times too low. The layer serves as the surface. Its atoms stay near their places in the lowest arrangement found in which all touch the slab, and none of the slab's moves by over about 1.8 Å. Each energy is taken against that layer alone. Whatever the equation names is added to the whole layer. Whether such a layer would form, or last at a process's temperature, isn't tested here. Each reactant and product is at its lowest found, in a cell of its own with the whole layer.", "the_layer_alone_in_rev-vdW-DF2": {"copies_by_their_bonds": {"B to 3 Ir": 15, "B to 2 Ir": 12, "B to 1 Ir": 11}, "contacts_of_bonding_length_between_copies": {"B–B": 60}}, "search": "The learned potential PET-MAD began 18 scans and 40 guesses with the bonds half made, and refined the lowest. DFT tried 2 of its lowest paths, and a lower one may exist. Moves between sites are taken to be faster than the step.", "known_errors": ["Against 15 barriers of small molecules on Ru, Rh, Ir and NiAl, derived from measurements (three are those of functionals that match molecular beams, one of them RPBE), the mean absolute error was 0.41 eV (46% of the mean size) in rev-vdW-DF2, 0.50 (55%) in r²SCAN+rVV10, 0.35 (39%) in optB88-vdW and 0.16 (18%) in RPBE. On average rev-vdW-DF2 put the 7 from the gas 0.56 eV (77%) too low, the 5 splittings on the surface 0.29 eV (31%) too low and the 3 recombinations 0.28 eV (22%) too high. In rev-vdW-DF2, 29 differences between them of over 0.2 eV (0.87 on average) were 58% off, and 86% had the right sign. So rev-vdW-DF2 missed our pass mark (0.2 eV and 25%, with differences under 50% off and 85% right in sign). RPBE met it. Trends between faces are barely tested. No measured case had a halogen, a precursor or a large ligand, or was on Mo or a silicide.", "In all 26 whole reactions that were checked against tabulated enthalpies (of metal halides, carbonyls and RuO₄), all four methods put the way from the gaseous precursor to the film too far uphill, by a mean 1.6 to 1.9 eV a molecule (47% to 57% of the mean size). Their spread doesn't show this error, and how it's shared among the steps is unknown.", "That check is of clean faces. Among spectators only two values were checked, water's binding among O on Ru and CO's barrier to burning among O on Rh (with 0.44 of a layer, against the measured 0.5), and the mean absolute error was 0.18 eV (20% of the mean size) in rev-vdW-DF2, 0.33 (37%) in r²SCAN+rVV10, 0.18 (21%) in optB88-vdW and 0.27 (30%) in RPBE. These are too few for a pass.", "A lower arrangement may exist. A fragment that is no step's reactant has seldom had such a start.", "Of 161 random states and tops on covered faces, a search twice as long from another seed found one lower by over 0.1 eV for 29 (18%), by 1.12 eV at most, and only a higher one for 25. It found one for 1 of the 2 that had none.", "In 14 random cases with no spin in the narrower cells, VASP's r²SCAN+rVV10 gave the saddles' heights over their two ends within 0.008 eV of this program's on average (1.0% of their mean size), and 0.04 eV at worst."], "outcome": "The top is a saddle that was converged on DFT's forces, with a negative curvature along its mode. DFT relaxations from its two sides gave the structures before and after it. Those could stop at 0.05 eV/Å, so either may be a shelf and no true minimum.", "top_above_the_reactants_eV": {"covered": {"rev-vdW-DF2": 0.88, "r²SCAN+rVV10": 0.94, "optB88-vdW": 0.9, "RPBE": 1.14, "range": "0.26 eV, 27% of their mean size (0.06 eV without RPBE)"}, "clean": {"rev-vdW-DF2": 0.47, "r²SCAN+rVV10": 0.4, "optB88-vdW": 0.52, "RPBE": 1.27}}, "top_above_the_free_molecule_eV": {"covered": {"rev-vdW-DF2": -2.35, "r²SCAN+rVV10": -2.54, "optB88-vdW": -2.25, "RPBE": -0.04, "range": "2.50 eV, 139% of their mean size (0.29 eV without RPBE)", "signs": "agree"}, "clean": {"rev-vdW-DF2": -2.92, "r²SCAN+rVV10": -3.56, "optB88-vdW": -2.84, "RPBE": -0.19}}, "top_above_the_products_eV": {"covered": {"rev-vdW-DF2": 3.24, "r²SCAN+rVV10": 3.45, "optB88-vdW": 3.19, "RPBE": 3.12, "range": "0.33 eV, 10% of their mean size (0.26 eV without RPBE)"}, "clean": {"rev-vdW-DF2": 0.82, "r²SCAN+rVV10": 0.89, "optB88-vdW": 0.72, "RPBE": 0.88}}, "reaction_energy_eV": {"covered": {"rev-vdW-DF2": -2.36, "r²SCAN+rVV10": -2.5, "optB88-vdW": -2.29, "RPBE": -1.98, "range": "0.52 eV, 23% of their mean size (0.21 eV without RPBE)", "signs": "agree"}, "clean": {"rev-vdW-DF2": -0.35, "r²SCAN+rVV10": -0.49, "optB88-vdW": -0.21, "RPBE": 0.4}}, "rise_of_the_top_from_the_clean_face_eV": {"rev-vdW-DF2": 0.57, "r²SCAN+rVV10": 1.02, "optB88-vdW": 0.59, "RPBE": 0.15, "range": "0.87 eV, 149% of their mean size (0.45 eV without RPBE)", "signs": "agree"}, "rates": {"about": "By transition-state theory, at kT/h over the highest in free energy of the top and the two sides, with no tunnelling, diffusion or count of equivalent paths. Where two fragments meet, a constant is per site, and is to be multiplied by both coverages. The adsorbate's atoms vibrate harmonically on a rigid slab, with imaginary modes and those under 50 cm⁻¹ raised to that, which understates the entropy of what is loosely bound. They leave out the layer's own vibrations and the entropy of its arrangements.", "°C": [200, 300, 400], "forward": {"rev-vdW-DF2_zero_point_change_to_the_top_eV": -0.11, "rev-vdW-DF2_prefactor_over_the_top_at_300_°C_per_s": "5.9e+11", "log10_rate_constant_per_s": {"rev-vdW-DF2": [3.6, 5.0, 6.1], "r²SCAN+rVV10": [2.9, 4.4, 5.6], "optB88-vdW": [3.4, 4.8, 5.9], "RPBE": [0.8, 2.7, 4.1], "range": [2.8, 2.3, 2.0], "range_without_RPBE": [0.7, 0.6, 0.5]}}, "backward": {"rev-vdW-DF2_zero_point_change_to_the_top_eV": -0.1, "rev-vdW-DF2_prefactor_over_the_top_at_300_°C_per_s": "5.1e+13", "log10_rate_constant_per_s": {"rev-vdW-DF2": [-19.8, -13.9, -9.7], "r²SCAN+rVV10": [-22.1, -15.7, -11.3], "optB88-vdW": [-19.3, -13.4, -9.3], "RPBE": [-18.6, -12.9, -8.8], "range": [3.5, 2.8, 2.5], "range_without_RPBE": [2.8, 2.3, 2.0]}}, "from_the_gas": {"about": "Of an ideal gas that is trapped at every collision, and then either leaves or takes this step, on 15 sites a nm².", "collisions_per_site_and_s_at_10_Pa": [4400.0, 4000.0, 3700.0], "log10_chance_per_collision": {"rev-vdW-DF2": [0.0, 0.0, 0.0], "r²SCAN+rVV10": [0.0, 0.0, 0.0], "optB88-vdW": [0.0, 0.0, 0.0], "RPBE": [-8.2, -8.3, -8.4], "range": [8.2, 8.3, 8.4], "range_without_RPBE": [0.0, 0.0, 0.0]}}}, "in_rev-vdW-DF2": {"apart": {"Ir(Me-amd)(CO)2*": "Ir to 3 B; C to 1 B; O to 1 B", "Ir(CH3NC(CH3)NCH2)(CO)2*": "Ir to 3 B; C to 1 B; N to 2 B; N to 1 B", "H*": "H to 2 B"}, "along_the_path": {"before": {"eV_against_the_top_on_the_structures_mesh": -0.73, "parting_C2–H3_Å": 1.11, "bonded": "Ir to 3 B; C to 1 B; O to 1 B"}, "top": {"eV_against_the_top_on_the_structures_mesh": 0.0, "parting_C2–H3_Å": 1.77, "bonded": "Ir to 3 B; H to 1 B; C to 1 B; O to 1 B"}, "after": {"eV_against_the_top_on_the_structures_mesh": -0.07, "parting_C2–H3_Å": 2.46, "bonded": "Ir to 3 B; H to 1 B; C to 1 B; O to 1 B"}}, "at_the_top": {"bonds_to_the_slab_Å": {"Ir1–B(l)": [2.17, 2.24, 2.31], "H3–B(l)": [1.25], "C19–B(l)": [1.55], "O20–B(l)": [1.49]}, "own_bonds_Å": {"Ir1–N6": 2.19, "C2–N6": 1.31, "N6–C7": 1.39, "C7–C8": 1.49, "Ir1–N12": 2.22, "C7–N12": 1.3, "N12–C13": 1.44, "Ir1–C17": 1.92, "C17–O18": 1.15, "Ir1–C19": 1.97, "C19–O20": 1.31}, "bader_charge_e": -1.16, "bader_charges_e": {"Ir1": 0.57, "C2": 0.56, "N6": -1.15, "C7": 0.99, "C8": 0.01, "N12": -1.13, "C13": 0.35, "C17": 0.99, "O18": -1.1, "C19": -0.03, "O20": -1.25}, "work_function_eV": {"the_layer_alone": 5.33, "with_it": 4.08}, "wavenumbers_cm-1": "135i 53 59 66 69 89 107 127 133 145 158 204 215 234 241 327 331 351 433 439 473 487 497 562 563 569 579 599 621 778 827 931 949 957 1010 1065 1102 1114 1151 1272 1283 1352 1367 1383 1405 1420 1423 1437 1488 1619 1983 2022 2926 2935 2984 3003 3012 3019 3059 3122", "structure_Å": "Ir1 0.00 0.00 3.29; C2 -2.53 1.50 4.65; H3 -2.99 2.18 3.08; H4 -3.21 0.66 4.51; H5 -2.92 2.41 5.12; N6 -1.23 1.27 4.58; C7 -0.27 2.27 4.73; C8 -0.56 3.57 5.41; H9 0.36 4.12 5.63; H10 -1.17 4.20 4.74; H11 -1.12 3.41 6.34; N12 0.82 1.88 4.14; C13 2.04 2.63 4.04; H14 2.08 3.49 4.72; H15 2.89 1.96 4.23; H16 2.16 3.00 3.00; C17 0.71 -1.17 4.64; O18 1.15 -1.95 5.36; C19 -1.12 -1.42 2.51; O20 -2.09 -2.08 3.09; B(l) 0.41 0.43 1.21; B(l) 1.60 -0.89 2.00; B(l) -1.04 1.24 1.65; B(l) -2.51 2.17 1.92; B(l) -1.03 -1.66 0.98; B(l) -2.88 -2.72 1.99"}}, "notes": ["Some of the clean face's values are from a cell of another width."], "doubts": ["Some of these results are doubtful; see the notes after them."], "notes_on_the_results": {"doubts": ["Ir(Me-amd)(CO)2* moves an atom of the slab or the layer by 1.58 Å, so it doesn't simply lie on the face as that was cut.", "Ir(CH3NC(CH3)NCH2)(CO)2* moves distant atoms of the slab or the layer by up to 0.77 Å, so its energy may include a change of the face itself.", "The top moves an atom of the slab or the layer by 1.21 Å, so it doesn't simply lie on the face as that was cut.", "In rev-vdW-DF2 the minimum just after the top is shallow, and lies about 3.17 eV above the products' own states. The way on from there wasn't followed, so the barrier may be too low."]}, "run_times": ["a search for a fragment's layers with the learned potential PET-MAD (188 atoms): 7,810 s on 16 vCPUs (Intel Xeon).", "anneals by molecular dynamics, and relaxations with a learned potential, and not DFT (188 atoms): 107 s on one shared H100.", "relaxations with a learned potential, and not DFT (188 atoms): 2 s on one shared H100.", "rev-vdW-DF2 relaxation of a slab in our DFT code, 5 runs (188 atoms): 295 to 513 s each on 16 vCPUs (AMD EPYC).", "a run of our DFT code that needed more memory, 2 runs (188 atoms): 240 to 422 s each on 16 vCPUs (AMD EPYC, Intel Xeon).", "rev-vdW-DF2 single point on a slab in our DFT code, with a search for lower electronic states, 3 runs (188 to 208 atoms): 970 to 2,193 s each on 32 vCPUs (AMD EPYC, Intel Xeon).", "a search for a fragment's poses with the learned potential PET-MAD (208 atoms): 5,824 s on 16 vCPUs (Intel Xeon).", "a search for a step's saddles with the learned potential PET-MAD (208 atoms): 6,262 s on 16 vCPUs (Intel Xeon).", "rev-vdW-DF2 search for a saddle and its ends in our DFT code, with the learned potential PET-MAD choosing the steps (208 atoms): 3,060 s on 16 vCPUs (AMD EPYC).", "r²SCAN+rVV10 single point on a slab in our DFT code, with a search for lower electronic states (188 atoms): 811 s on 16 vCPUs (AMD EPYC).", "optB88-vdW single point on a slab in our DFT code, with a search for lower electronic states (188 atoms): 553 s on 16 vCPUs (Intel Xeon).", "RPBE single point on a slab in our DFT code, with a search for lower electronic states (188 atoms): 257 s on 16 vCPUs (AMD EPYC).", "rev-vdW-DF2 single point on a slab in our DFT code, with a search for lower electronic states (188 atoms): 225 s on 16 vCPUs (Intel Xeon).", "r²SCAN+rVV10 single point on a slab in our DFT code, with a search for lower electronic states (208 atoms): 1,573 s on 32 vCPUs (Intel Xeon).", "optB88-vdW single point on a slab in our DFT code, with a search for lower electronic states (208 atoms): 157 s on 32 vCPUs (AMD EPYC).", "RPBE single point on a slab in our DFT code, with a search for lower electronic states (208 atoms): 464 s on 32 vCPUs (Intel Xeon).", "rev-vdW-DF2 force constants of an adsorbate by finite differences in our DFT code, 4 runs (208 atoms): 1,662 to 9,481 s each on 16 vCPUs (AMD EPYC, Intel Xeon)."]}